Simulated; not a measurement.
{"formula": "Ba2SrHf2O7", "space_group": "I4/mmm", "property": "Seebeck coefficient against doping and temperature", "of": {"carriers": "holes"}, "method": {"name": "Boltzmann equation at a constant relaxation time, on r²SCAN's bands with spin–orbit coupling", "program": "The DFT code and BoltzTraP2 26.3.1", "known_error": "In our only tests with gaps over 1 eV in r²SCAN, on three oxides and TiCoSb, whose gaps reach 2.2 eV, it fell short of all 14 measured coefficients, typically by a third. Our checks add no k-points between the lines that a note describes, so a value can occasionally be off by several times what they show, above all where many bands cross near an edge, as in a supercell."}, "notes": ["Each mass is that of one parabolic band with as many holes and the same conductivity or Seebeck coefficient.", "The values without an axis are for grains of all orientations side by side.", "While one sign of carrier conducts, the coefficient depends on how the relaxation time changes with energy, and not on its length. The second set of values has scattering in proportion to the density of states, which in doped crystals missed measurements by more, nearly always falling short, and sometimes had the wrong sign.", "Doping only moves the Fermi level in the static crystal's bands, which is crude at 10²¹ per cm³. Phonon drag and polarons are left out, and whether the crystal can be so doped or so heated isn't calculated.", "The remaining notes are on the crystal's structure and ground state.", "The gap in r²SCAN is typically 20 to 30% too narrow, by our tests."], "caution": "Some of these results are doubtful; see the notes after them.", "structure": {"cell": {"a": 4.145, "c": 21.689}, "sites": [["Ba", "4e", 0, 0, 0.1856], ["Sr", "2a", 0, 0, 0], ["Hf", "4e", 0, 0, 0.4048], ["O", "2b", 0, 0, 0.5], ["O", "4e", 0, 0, 0.3082], ["O", "8g", 0, 0.5, 0.093]], "relaxed_in": "r²SCAN", "starting_structure": "a calculated one from the Alexandria database"}, "values": {"net_doping_per_cm3": [1e+18, 1e+19, 1e+20, 1e+21], "seebeck_coefficient_microvolt_per_K": {"300 K": [776, 578, 380, 190], "600 K": [842, 644, 446, 248], "900 K": [878, 679, 481, 283]}, "seebeck_coefficient_with_scattering_by_density_of_states_microvolt_per_K": {"300 K": [706, 508, 314, 156], "600 K": [821, 622, 425, 234], "900 K": [861, 663, 465, 268]}, "seebeck_coefficient_by_axis_microvolt_per_K": {"a": {"300 K": [792, 593, 396, 205], "600 K": [859, 660, 462, 264], "900 K": [899, 700, 502, 304]}, "c": {"300 K": [762, 563, 366, 175], "600 K": [824, 626, 427, 229], "900 K": [849, 650, 452, 253]}}, "conductivity_over_relaxation_time_1e18_per_ohm_m_s": {"300 K": [0.0085, 0.085, 0.84, 7.6], "600 K": [0.0064, 0.064, 0.64, 6.1], "900 K": [0.0055, 0.055, 0.55, 5.4]}, "conductivity_over_relaxation_time_by_axis_1e18_per_ohm_m_s": {"a": {"300 K": [0.0059, 0.059, 0.59, 5.6], "600 K": [0.0051, 0.051, 0.51, 5.0], "900 K": [0.0048, 0.048, 0.48, 4.7]}, "c": {"300 K": [0.014, 0.14, 1.3, 12], "600 K": [0.009, 0.09, 0.9, 8.4], "900 K": [0.007, 0.07, 0.69, 6.6]}}, "fermi_level_below_the_valence_band_top_eV": {"300 K": [-0.17, -0.11, -0.05, 0.02], "600 K": [-0.4, -0.28, -0.16, -0.03], "900 K": [-0.64, -0.46, -0.28, -0.1]}, "conductivity_mass_in_electron_masses": {"300 K": [3.3, 3.3, 3.4, 3.7], "600 K": [4.4, 4.4, 4.4, 4.6], "900 K": [5.1, 5.1, 5.1, 5.3]}, "seebeck_mass_in_electron_masses": {"300 K": [8.9, 8.9, 8.9, 8.8], "600 K": [7.4, 7.4, 7.4, 7.2], "900 K": [6.5, 6.5, 6.5, 6.4]}, "highest_power_factor_over_relaxation_time_1e10_W_per_m_K2_s": {"300 K": 27, "600 K": 38, "900 K": 43}, "doping_at_that_power_factor_per_cm3": {"300 K": 1e+21, "600 K": 1e+21, "900 K": 1e+21}, "seebeck_coefficient_at_that_power_factor_microvolt_per_K": {"300 K": 190, "600 K": 248, "900 K": 283}, "gap_of_these_bands_eV": 4.16}, "ground_state": {"method": "r²SCAN", "program": "dft", "energy_above_hull_meV_per_atom": 36, "magnetic_order": "none"}, "notes_on_the_results": {"notes": ["The bands have a gap of 4.16 eV, against a gap of 4.16 eV without spin–orbit coupling.", "Within 0.3 eV of their top, the valence bands have maxima at the zone-boundary point k = (0.5, 0.5, 0) (2 valleys), at a point near k = (0.15, 0, 0) (one valley, 0.01 eV lower), at the zone-boundary point k = (0.5, 0, 0.5) (4 valleys, 0.03 eV lower), at the zone-boundary point k = (0, 0, 1) (one valley, 0.07 eV lower) and further off at other points. Here k is in the reciprocal axes of the conventional cell. Valleys with a barrier of under 15 meV between them count as one. Where two bands cross, the interpolation can make the crossing look like a valley.", "The sums count the calculated bands' states within 1.2 eV of the band edges, with BoltzTraP2's limit on the Fermi function's argument (fd._FD_XMAX) set to 60. For the second set, our script finds the mean squared velocity at each energy in bins of 0.005 meV, on up to eight randomly shifted k-meshes.", "BoltzTraP2 interpolated the bands from 368 k-points that symmetry leaves distinct, and misses further points near the edges by about 1 meV. The crystal's lattice planes lie up to 10.8 Å apart, so each k-point near a band edge was put on a line of 12 across the zone, at right angles to those planes. As a check, the sums were repeated with lines of half as many, and with a Fourier series that is smoother from one line to the next, each time with other random shifts. That changes the given tables of Seebeck coefficients and conductivities by 2% or less, with a coefficient's size taken as at least 86 μV/K and at most 500.", "The highest power factor is sought among the dopings of 10¹⁷ to 10²¹ per cm³ that give the coefficient the carriers' own sign, and leave the Fermi level within 0.5 eV of the gap. At 300, 600 and 900 K it is still rising at one of those limits."]}, "run_times": {"this_property": ["r²SCAN+SOC single point with band energies, 3 runs (12 atoms, 64 k-points): from 9 s (bands at 30 k-points) to 31 s (bands at 130 k-points) on 16 vCPUs (AMD EPYC), summing to 51 s.", "r²SCAN+SOC single point with band energies (12 atoms, 64 k-points, bands at 226 k-points): 2.4 min on 16 vCPUs (Intel Xeon).", "BoltzTraP2, band interpolation and Boltzmann transport, 3 runs (12 atoms, 17 bands): from 33 s to 58 s (both of those: 368 irreducible k-points) on 4 vCPUs (AMD EPYC), summing to 2.2 min.", "BoltzTraP2, band interpolation and search for valleys (12 atoms, 17 bands, 148 irreducible k-points): 3 s on 4 vCPUs (Intel Xeon).", "Together these used 61 vCPU-minutes."]}}